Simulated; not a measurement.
{"material": "InP/MgS₀.₆₂₅Se₀.₃₇₅ on InP(110)", "family": "junctions between semiconductors of different families", "design": {"substrate": "InP", "face": "110", "first": "InP", "second": "MgS0.625Se0.375"}, "junction": "InP/MgS₀.₆₂₅Se₀.₃₇₅ on InP(110)", "substrate": "InP", "face": "110", "method": "VASP 6.6.1, with our DFT code for an unfolding. Each layer is strained to the substrate's lattice and relaxed in r²SCAN+rVV10. Its band edges are HSE06's, plus the shift that spin–orbit coupling gives the valence edge in r²SCAN. A superlattice of the two, relaxed in r²SCAN, lines them up. An alloy's conduction edge is the centre of its lowest unfolded valley. In the second layer, the small cell gives only each valley's mean over its equivalent points, which is split as the same strain splits it in the parent crystals, by their HSE06 runs. A parent with no gap, or with no run under this sign of strain, takes a similar crystal's splitting. An alloy's valence edge comes from the centre of its cell's three top levels, split again by the standard three-band formula, with its parents' calculated splitting under this strain and the cell's own strength of spin–orbit coupling. In the second layer, our DFT code unfolded the small cell's top levels in HSE06, to see which belong to Γ. In the second layer, the three that do aren't the highest three, so their centre is taken, which lies 0.073 eV lower.", "check_against_measurements": {"summary": "Against 14 measured junctions between families, the barrier for holes missed by 0.38 eV on average and by up to 0.75. Ten have germanium or its tin alloy as one side, six of them from one laboratory, and all ten steps came out too large in size. Only two join a III–V to a II–VI, and both came out about 0.2 eV too small. The other two, with silicon and copper chloride, came out 0.6 eV too small, and silicon-rich layers were left out of these rules after that was seen. Ten were measured on (001), where the offset depends on the interface's make-up, and all were calculated on (110). Barriers for electrons missed by 0.34 on average, their changes were no better than predicting none, and the gaps weren't scored.", "properties": {"barrier for holes": {"bar": "missed, with values 0.38 eV off on average against a bar of 0.34, though its error in a change is 0.17 where predicting no change has 0.49", "least_change_taken_as_resolved": "0.65 eV"}}, "failed": {"barrier for electrons": "an error in a change of 0.34 eV, against a bar of 0.17 and 0.33 for predicting no change"}}, "limits": "The atoms are at rest and the interfaces abrupt. Each layer is taken as coherent and uniform, whether or not it could be grown so. This method's gaps are mostly too small, by up to about 0.3 eV in cubic III–V compounds, 0.5 in cubic II–VI ones and 0.9 in ZnO, so it can close a narrow gap that is really open. Real interfaces between families mix and dope each other, which is left out. Against the centre of the top levels in cells of 256 atoms, in r²SCAN without spin–orbit coupling, an alloy's valence edge was mostly within 0.04 eV, but up to 0.12 too low in alloys of very unlike anions, whose highest, partly localised level lay up to 0.18 above it. The small cell also mixes the valleys, so the conduction edge can lie 0.3 eV or more above the cell's lowest level, and is then uncertain by about 0.1. In the second layer, the valence edge rests on which three levels are taken, so it's less sure than usual, and so are the gap and the barrier for holes. In the second layer, the spin–orbit shift is worked out from the small cell's three highest levels, though one of them is folded from another wave vector, so it's only approximate. The check against measurements was made without the parents' splitting of the valleys or the unfolding of the top levels, so it doesn't test those steps.", "definition": "A barrier is the step in energy that a carrier meets in passing from the first layer into the second, as the mean of the superlattice's two interfaces. For electrons it is the second layer's conduction edge less the first's, and for holes the first layer's valence edge less the second's.", "barriers_eV": {"HSE06": {"electrons": 0.75, "holes": 1.523}, "HSE06 with spin–orbit coupling": {"electrons": 0.75, "holes": 1.52}}, "alignment_as_calculated": "of type I, with both carriers in the first layer", "first_layer": {"material": "InP", "cell": "four atoms", "unstrained_a_by_Vegards_law_A": 5.885, "mean_strain_in_plane_percent": 0.0, "strain_along_growth_axis_percent": -0.0, "mean_tensile_stress_in_plane_GPa": -0.0, "mean_bond_lengths_A": {"In–P": 2.548}, "band_gap_eV": {"HSE06": 1.411, "HSE06 with spin–orbit coupling": 1.384}, "HSE06_valleys_above_conduction_edge_eV": {"Γ": [0.0], "L": [0.81, 0.81, 0.81, 0.81], "X": [0.97, 0.97, 0.97], "Δ": [1.04, 1.04, 1.04]}, "r2SCAN_splitting_of_top_two_valence_bands_eV": 0.0, "structure_before_relaxing": {"cell_A": [[4.161, 0.0, 0.0], [0.0, 5.885, 0.0], [0.0, 0.0, 4.161]], "symbols": ["In", "P", "In", "P"], "positions_A": [[0.0, 0.0, 1.04], [0.0, 1.471, 3.121], [2.081, 2.942, 3.121], [2.081, 4.414, 1.04]]}, "structure_after_relaxing": {"cell_A": [[4.161, 0.0, 0.0], [0.0, 5.885, 0.0], [0.0, 0.0, 4.161]], "symbols": ["In", "P", "In", "P"], "positions_A": [[0.0, 0.0, 1.04], [0.0, 1.471, 3.121], [2.081, 2.942, 3.121], [2.081, 4.414, 1.04]]}}, "second_layer": {"material": "MgS0.625Se0.375", "cell": "one special quasirandom structure of 32 atoms", "unstrained_a_by_Vegards_law_A": 5.755, "mean_strain_in_plane_percent": 2.26, "strain_along_growth_axis_percent": -1.92, "mean_tensile_stress_in_plane_GPa": 2.1, "mean_bond_lengths_A": {"Mg–S": 2.479, "Mg–Se": 2.575}, "band_gap_eV": {"HSE06": 3.684, "HSE06 with spin–orbit coupling": 3.654}, "HSE06_valleys_above_conduction_edge_eV": {"Γ": [0.0], "X": [0.6, 0.6, 0.62], "Δ": [0.79, 0.79, 0.79], "L": [1.65, 1.65, 1.81, 1.81]}, "splitting_of_top_two_valence_bands_from_its_parents_under_this_strain_eV": 0.175, "small_cells_own_highest_level_above_the_valence_edge_eV": 0.123, "structure_before_relaxing": {"cell_A": [[8.323, 0.0, 0.0], [0.0, 11.77, 0.0], [0.0, 0.0, 8.03]], "symbols": ["Mg", "S", "Mg", "S", "Mg", "S", "Mg", "S", "Mg", "S", "Mg", "S", "Mg", "S", "Mg", "Se", "Mg", "S", "Mg", "S", "Mg", "S", "Mg", "Se", "Mg", "Se", "Mg", "Se", "Mg", "Se", "Mg", "Se"], "positions_A": [[0.0, 0.0, 1.004], [0.0, 1.471, 3.011], [2.081, 2.942, 3.011], [2.081, 4.414, 1.004], [0.0, 0.0, 5.019], [0.0, 1.471, 7.027], [2.081, 2.942, 7.027], [2.081, 4.414, 5.019], [0.0, 5.885, 1.004], [0.0, 7.356, 3.011], [2.081, 8.828, 3.011], [2.081, 10.299, 1.004], [0.0, 5.885, 5.019], [0.0, 7.356, 7.027], [2.081, 8.828, 7.027], [2.081, 10.299, 5.019], [4.161, 0.0, 1.004], [4.161, 1.471, 3.011], [6.242, 2.942, 3.011], [6.242, 4.414, 1.004], [4.161, 0.0, 5.019], [4.161, 1.471, 7.027], [6.242, 2.942, 7.027], [6.242, 4.414, 5.019], [4.161, 5.885, 1.004], [4.161, 7.356, 3.011], [6.242, 8.828, 3.011], [6.242, 10.299, 1.004], [4.161, 5.885, 5.019], [4.161, 7.356, 7.027], [6.242, 8.828, 7.027], [6.242, 10.299, 5.019]]}, "structure_after_relaxing": {"cell_A": [[8.323, 0.0, 0.0], [0.0, 11.77, 0.0], [0.0, 0.0, 7.983]], "symbols": ["Mg", "S", "Mg", "S", "Mg", "S", "Mg", "S", "Mg", "S", "Mg", "S", "Mg", "S", "Mg", "Se", "Mg", "S", "Mg", "S", "Mg", "S", "Mg", "Se", "Mg", "Se", "Mg", "Se", "Mg", "Se", "Mg", "Se"], "positions_A": [[0.063, 0.041, 0.999], [0.02, 1.541, 2.963], [2.076, 2.944, 2.992], [2.056, 4.392, 0.997], [-0.002, 0.143, 4.989], [0.021, 1.54, 7.015], [2.077, 2.943, 6.987], [2.054, 4.394, 4.99], [0.005, 5.814, 0.996], [0.029, 7.327, 2.969], [2.017, 8.832, 2.933], [2.066, 10.362, 1.001], [0.069, 5.894, 4.989], [0.029, 7.33, 7.008], [2.018, 8.832, 7.052], [2.058, 10.37, 4.992], [4.098, 0.033, 0.998], [4.139, 1.535, 2.971], [6.245, 2.875, 2.915], [6.264, 4.399, 0.995], [4.163, 0.093, 4.988], [4.14, 1.533, 7.006], [6.245, 2.872, 7.057], [6.269, 4.395, 4.988], [4.156, 5.705, 0.997], [4.132, 7.338, 2.97], [6.306, 8.731, 2.992], [6.256, 10.352, 1.0], [4.095, 5.781, 4.991], [4.136, 7.342, 7.009], [6.309, 8.74, 6.986], [6.264, 10.355, 4.987]]}}, "superlattice_before_relaxing": {"cell_A": [[8.323, 0.0, 0.0], [0.0, 11.77, 0.0], [0.0, 0.0, 32.611]], "symbols": ["In", "P", "In", "P", "In", "P", "In", "P", "In", "P", "In", "P", "In", "P", "In", "P", "In", "P", "In", "P", "In", "P", "In", "P", "In", "P", "In", "P", "In", "P", "In", "P", "In", "P", "In", "P", "In", "P", "In", "P", "In", "P", "In", "P", "In", "P", "In", "P", "In", "P", "In", "P", "In", "P", "In", "P", "In", "P", "In", "P", "In", "P", "In", "P", "Mg", "S", "Mg", "S", "Mg", "S", "Mg", "S", "Mg", "S", "Mg", "S", "Mg", "S", "Mg", "Se", "Mg", "S", "Mg", "S", "Mg", "S", "Mg", "Se", "Mg", "Se", "Mg", "Se", "Mg", "Se", "Mg", "Se", "Mg", "S", "Mg", "S", "Mg", "S", "Mg", "S", "Mg", "S", "Mg", "S", "Mg", "S", "Mg", "Se", "Mg", "S", "Mg", "S", "Mg", "S", "Mg", "Se", "Mg", "Se", "Mg", "Se", "Mg", "Se", "Mg", "Se"], "positions_A": [[0.0, 0.0, 1.04], [0.0, 1.471, 3.121], [2.081, 2.942, 3.121], [2.081, 4.414, 1.04], [0.0, 0.0, 5.202], [0.0, 1.471, 7.282], [2.081, 2.942, 7.282], [2.081, 4.414, 5.202], [0.0, 0.0, 9.363], [0.0, 1.471, 11.444], [2.081, 2.942, 11.444], [2.081, 4.414, 9.363], [0.0, 0.0, 13.524], [0.0, 1.471, 15.605], [2.081, 2.942, 15.605], [2.081, 4.414, 13.524], [0.0, 5.885, 1.04], [0.0, 7.356, 3.121], [2.081, 8.828, 3.121], [2.081, 10.299, 1.04], [0.0, 5.885, 5.202], [0.0, 7.356, 7.282], [2.081, 8.828, 7.282], [2.081, 10.299, 5.202], [0.0, 5.885, 9.363], [0.0, 7.356, 11.444], [2.081, 8.828, 11.444], [2.081, 10.299, 9.363], [0.0, 5.885, 13.524], [0.0, 7.356, 15.605], [2.081, 8.828, 15.605], [2.081, 10.299, 13.524], [4.161, 0.0, 1.04], [4.161, 1.471, 3.121], [6.242, 2.942, 3.121], [6.242, 4.414, 1.04], [4.161, 0.0, 5.202], [4.161, 1.471, 7.282], [6.242, 2.942, 7.282], [6.242, 4.414, 5.202], [4.161, 0.0, 9.363], [4.161, 1.471, 11.444], [6.242, 2.942, 11.444], [6.242, 4.414, 9.363], [4.161, 0.0, 13.524], [4.161, 1.471, 15.605], [6.242, 2.942, 15.605], [6.242, 4.414, 13.524], [4.161, 5.885, 1.04], [4.161, 7.356, 3.121], [6.242, 8.828, 3.121], [6.242, 10.299, 1.04], [4.161, 5.885, 5.202], [4.161, 7.356, 7.282], [6.242, 8.828, 7.282], [6.242, 10.299, 5.202], [4.161, 5.885, 9.363], [4.161, 7.356, 11.444], [6.242, 8.828, 11.444], [6.242, 10.299, 9.363], [4.161, 5.885, 13.524], [4.161, 7.356, 15.605], [6.242, 8.828, 15.605], [6.242, 10.299, 13.524], [0.063, 0.041, 17.645], [0.02, 1.541, 19.609], [2.076, 2.944, 19.637], [2.056, 4.392, 17.643], [8.321, 0.143, 21.634], [0.021, 1.54, 23.661], [2.077, 2.943, 23.632], [2.054, 4.394, 21.635], [0.005, 5.814, 17.641], [0.029, 7.327, 19.614], [2.017, 8.832, 19.578], [2.066, 10.362, 17.646], [0.069, 5.894, 21.635], [0.029, 7.33, 23.654], [2.018, 8.832, 23.697], [2.058, 10.37, 21.637], [4.098, 0.033, 17.643], [4.139, 1.535, 19.617], [6.245, 2.875, 19.561], [6.264, 4.399, 17.64], [4.163, 0.093, 21.634], [4.14, 1.533, 23.651], [6.245, 2.872, 23.702], [6.269, 4.395, 21.633], [4.156, 5.705, 17.642], [4.132, 7.338, 19.616], [6.306, 8.731, 19.637], [6.256, 10.352, 17.645], [4.095, 5.781, 21.636], [4.136, 7.342, 23.655], [6.309, 8.74, 23.631], [6.264, 10.355, 21.632], [0.063, 0.041, 25.627], [0.02, 1.541, 27.591], [2.076, 2.944, 27.62], [2.056, 4.392, 25.625], [8.321, 0.143, 29.617], [0.021, 1.54, 31.643], [2.077, 2.943, 31.614], [2.054, 4.394, 29.618], [0.005, 5.814, 25.623], [0.029, 7.327, 27.597], [2.017, 8.832, 27.561], [2.066, 10.362, 25.629], [0.069, 5.894, 29.617], [0.029, 7.33, 31.636], [2.018, 8.832, 31.68], [2.058, 10.37, 29.62], [4.098, 0.033, 25.626], [4.139, 1.535, 27.599], [6.245, 2.875, 27.543], [6.264, 4.399, 25.622], [4.163, 0.093, 29.616], [4.14, 1.533, 31.634], [6.245, 2.872, 31.685], [6.269, 4.395, 29.616], [4.156, 5.705, 25.625], [4.132, 7.338, 27.598], [6.306, 8.731, 27.62], [6.256, 10.352, 25.628], [4.095, 5.781, 29.619], [4.136, 7.342, 31.637], [6.309, 8.74, 31.614], [6.264, 10.355, 29.615]]}, "superlattice_after_relaxing": {"cell_A": [[8.323, 0.0, 0.0], [0.0, 11.77, 0.0], [0.0, 0.0, 32.611]], "symbols": ["In", "P", "In", "P", "In", "P", "In", "P", "In", "P", "In", "P", "In", "P", "In", "P", "In", "P", "In", "P", "In", "P", "In", "P", "In", "P", "In", "P", "In", "P", "In", "P", "In", "P", "In", "P", "In", "P", "In", "P", "In", "P", "In", "P", "In", "P", "In", "P", "In", "P", "In", "P", "In", "P", "In", "P", "In", "P", "In", "P", "In", "P", "In", "P", "Mg", "S", "Mg", "S", "Mg", "S", "Mg", "S", "Mg", "S", "Mg", "S", "Mg", "S", "Mg", "Se", "Mg", "S", "Mg", "S", "Mg", "S", "Mg", "Se", "Mg", "Se", "Mg", "Se", "Mg", "Se", "Mg", "Se", "Mg", "S", "Mg", "S", "Mg", "S", "Mg", "S", "Mg", "S", "Mg", "S", "Mg", "S", "Mg", "Se", "Mg", "S", "Mg", "S", "Mg", "S", "Mg", "Se", "Mg", "Se", "Mg", "Se", "Mg", "Se", "Mg", "Se"], "positions_A": [[0.003, -0.005, 1.128], [-0.001, 1.551, 3.132], [2.079, 3.024, 3.104], [2.078, 4.408, 0.978], [0.001, 0.068, 5.208], [0.0, 1.544, 7.286], [2.08, 3.017, 7.282], [2.082, 4.485, 5.198], [0.0, 0.076, 9.37], [-0.001, 1.535, 11.459], [2.08, 3.008, 11.451], [2.08, 4.481, 9.37], [0.0, 0.082, 13.56], [0.007, 1.492, 15.672], [2.078, 2.93, 15.519], [2.081, 4.496, 13.525], [0.003, 5.848, 1.118], [-0.001, 7.436, 3.105], [2.08, 8.919, 3.105], [2.072, 10.324, 0.988], [0.001, 5.961, 5.194], [0.001, 7.425, 7.284], [2.08, 8.9, 7.292], [2.081, 10.366, 5.207], [0.0, 5.957, 9.372], [-0.002, 7.427, 11.456], [2.079, 8.903, 11.455], [2.08, 10.373, 9.373], [0.001, 5.972, 13.556], [0.004, 7.346, 15.694], [2.078, 8.794, 15.531], [2.081, 10.373, 13.544], [4.159, -0.021, 1.1], [4.163, 1.546, 3.107], [6.244, 3.029, 3.122], [6.246, 4.411, 0.999], [4.161, 0.073, 5.196], [4.16, 1.543, 7.282], [6.242, 3.015, 7.291], [6.241, 4.488, 5.212], [4.161, 0.075, 9.37], [4.162, 1.535, 11.462], [6.242, 3.012, 11.457], [6.242, 4.483, 9.375], [4.16, 0.087, 13.569], [4.153, 1.491, 15.69], [6.244, 2.913, 15.522], [6.24, 4.494, 13.535], [4.16, 5.828, 1.178], [4.162, 7.439, 3.136], [6.242, 8.923, 3.102], [6.251, 10.326, 0.984], [4.16, 5.963, 5.215], [4.16, 7.429, 7.295], [6.242, 8.898, 7.284], [6.241, 10.367, 5.204], [4.16, 5.953, 9.37], [4.162, 7.432, 11.442], [6.242, 8.906, 11.44], [6.243, 10.375, 9.361], [4.159, 5.976, 13.531], [4.156, 7.349, 15.659], [6.244, 8.772, 15.495], [6.241, 10.373, 13.526], [0.073, -0.008, 17.686], [0.023, 1.485, 19.643], [2.076, 2.879, 19.643], [2.069, 4.382, 17.674], [8.325, 0.066, 21.649], [0.022, 1.478, 23.659], [2.074, 2.877, 23.632], [2.056, 4.331, 21.638], [0.001, 5.792, 17.686], [0.024, 7.273, 19.669], [2.014, 8.743, 19.579], [2.07, 10.292, 17.66], [0.072, 5.825, 21.663], [0.023, 7.277, 23.661], [2.016, 8.762, 23.678], [2.063, 10.303, 21.622], [4.086, -0.021, 17.707], [4.137, 1.483, 19.662], [6.244, 2.805, 19.561], [6.253, 4.38, 17.654], [4.159, 0.037, 21.658], [4.139, 1.475, 23.662], [6.248, 2.811, 23.682], [6.269, 4.338, 21.621], [4.16, 5.736, 17.59], [4.138, 7.285, 19.623], [6.308, 8.667, 19.652], [6.249, 10.313, 17.682], [4.093, 5.718, 21.634], [4.141, 7.287, 23.646], [6.309, 8.695, 23.628], [6.26, 10.304, 21.628], [0.069, -0.011, 25.621], [0.022, 1.479, 27.584], [2.074, 2.877, 27.589], [2.059, 4.343, 25.612], [8.323, 0.059, 29.591], [0.011, 1.483, 31.608], [2.077, 2.882, 31.585], [2.055, 4.328, 29.582], [0.002, 5.763, 25.622], [0.023, 7.27, 27.59], [2.015, 8.755, 27.523], [2.062, 10.295, 25.603], [0.07, 5.818, 29.593], [0.012, 7.313, 31.573], [2.008, 8.784, 31.622], [2.062, 10.309, 29.561], [4.09, -0.037, 25.621], [4.138, 1.475, 27.582], [6.248, 2.807, 27.528], [6.266, 4.337, 25.607], [4.161, 0.025, 29.581], [4.15, 1.478, 31.584], [6.243, 2.832, 31.652], [6.27, 4.337, 29.58], [4.163, 5.661, 25.621], [4.14, 7.28, 27.605], [6.309, 8.686, 27.609], [6.259, 10.302, 25.621], [4.095, 5.705, 29.616], [4.154, 7.342, 31.594], [6.318, 8.764, 31.632], [6.261, 10.309, 29.592]]}, "run_times": ["HSE06 levels of the 32-atom cell in our DFT code (32 atoms): 17 s on 16 vCPUs (AMD EPYC)."]}